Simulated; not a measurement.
{"formula": "Ca4AsPO", "space_group": "I4mm", "property": "electronic permittivity and Born charges", "method": {"name": "HSE06 perturbation theory, with the ions held, on the structure from r²SCAN", "program": "dft", "known_error": "In our tests of HSE06 on 19 crystals without moments, the electronic permittivity was typically 2% from the measured one, and at worst 35% too low."}, "notes": ["The indices and the reflectance, at normal incidence, hold well below the gap and above the vibrations, and the polarisability is by Clausius and Mossotti's relation. A single permittivity is a mean over directions, and the single index and the reflectance follow from the mean electronic permittivity. The principal indices are listed lowest first, and the birefringence is their spread.", "Tensors have x along a and y in the plane of a and b, and a Born tensor is that of the atom at its site's listed position, with a row for each direction of the field. An element's sites are numbered in the structure's order.", "The structure's stability wasn't tested in HSE06.", "The remaining notes are on the crystal's structure and ground state.", "The gap in r²SCAN is typically 20 to 30% too narrow, by our tests."], "caution": "Some of these results are doubtful; see the notes after them.", "values": {"electronic_permittivity": 6.45, "refractive_index": 2.54, "principal_refractive_indices": [2.488, 2.566, 2.566], "birefringence": 0.078, "reflectance_below_the_gap": 0.189, "electronic_polarisability_Å3_per_formula_unit": 23.9, "electronic_permittivity_tensor": [[6.58, 0, 0], [0, 6.58, 0], [0, 0, 6.19]], "born_charges_e": [{"site": "Ca1", "mean": 2.33, "tensor": [[2.36, 0, 0], [0, 2.36, 0], [0, 0, 2.27]]}, {"site": "Ca2", "mean": 2.29, "tensor": [[2.38, 0, 0], [0, 2.38, 0], [0, 0, 2.12]]}, {"site": "Ca3", "mean": 2.26, "tensor": [[2.61, 0, 0], [0, 1.98, 0], [0, 0, 2.18]]}, {"site": "As", "mean": -2.97, "tensor": [[-3.01, 0, 0], [0, -3.01, 0], [0, 0, -2.88]]}, {"site": "P", "mean": -3.12, "tensor": [[-3.09, 0, 0], [0, -3.09, 0], [0, 0, -3.18]]}, {"site": "O", "mean": -3.05, "tensor": [[-3.23, 0, 0], [0, -3.23, 0], [0, 0, -2.69]]}]}, "structure": {"cell": {"a": 4.508, "c": 15.245}, "sites": [["Ca", "2a", 0, 0, 0], ["Ca", "2a", 0, 0, 0.3455], ["Ca", "4b", 0, 0.5, 0.1679], ["As", "2a", 0, 0, 0.8071], ["P", "2a", 0, 0, 0.5342], ["O", "2a", 0, 0, 0.164]], "relaxed_in": "r²SCAN", "starting_structure": "a calculated one from the Alexandria database"}, "ground_state": {"method": "r²SCAN", "program": "dft", "energy_above_hull_meV_per_atom": 1, "magnetic_order": "none"}, "notes_on_the_results": {"notes": ["Those differ slightly, which adds to the error of any difference between the runs, and can by itself fail a check.", "The field's first k-mesh was too coarse, so HSE06's response is from a finer one."]}, "run_times": {"this_property": ["HSE06 single point (7 atoms, 32 k-points): 10 s on 16 vCPUs (AMD EPYC).", "HSE06 DFPT permittivity and Born charges with their ground state (7 atoms, 32 k-points): 2.5 min on 16 vCPUs (AMD EPYC).", "r²SCAN DFPT permittivity and Born charges with their ground state (7 atoms, 32 k-points): 72 s on 4 vCPUs (Intel Xeon).", "r²SCAN DFPT permittivity and Born charges with their ground state (7 atoms, 100 k-points, 600-point k-mesh for the density and further k-points of its own for the field's response): 80 s on 4 vCPUs (AMD EPYC).", "HSE06 DFPT permittivity and Born charges with their ground state (7 atoms, 147 k-points, further k-points of its own for the field's response): 53 s on 32 vCPUs (AMD EPYC).", "Together these used 81 vCPU-minutes."]}}